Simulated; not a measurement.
{"formula": "LaScO3", "space_group": "Pnma", "property": "point defect", "of": {"defect": "interstitial H"}, "method": {"name": "r²SCAN supercell at one k-point, searched from several starting structures in PBEsol, corrected for its size, and set against HSE06's band edges", "program": "VASP 6.6.1, with our DFT code for the band edges and the permittivity, and pydefect 0.10.1 for the correction", "known_error": "Hydrogen's levels were 0.07 eV from measured ones on average in eight semiconductors, though in wide gaps it came out deep where a shallow state is also seen; formation energies were 0.5 eV off for Schottky and Frenkel pairs, nearly all in halides, and a like calculation of neutral oxygen vacancies was 0.8 eV off."}, "notes": ["Charges from +1 to −1 were calculated, in a supercell of 80 atoms whose images lie 11.4 Å apart. There, at one mean-value k-point, away from Γ, VASP relaxed twelve defect structures with PBEsol, and then, with r²SCAN, the best at each charge that the defect held. A relaxation stops, often at its first step in the second functional, once it is predicted to gain under 4 meV more in the first or 8 meV in the second, and that gain is counted. One that runs out of steps may have up to 50 meV left. The size correction (after Kumagai and Oba) uses a static permittivity of 29 to 31 by axis.", "Only its likeliest places were calculated, so a lower one may have been missed. Only the nearest neighbours are listed, so longer bonds may be left out. HSE06 often makes so wide a gap too narrow, by a few tenths of an eV or, in the widest, by over 2 eV, so levels may lie further from one edge or both than is given, and one just inside the true gap may be missed. The edges' error also passes into the formation energies of charged states, and of those with a shallow or localised carrier.", "The remaining notes are on the crystal's structure and ground state.", "The gap in r²SCAN is typically 20 to 30% too narrow, by our tests."], "caution": "Some of these results are doubtful; see the notes after them.", "values": {"host_band_gap_eV": 5.85, "stable_charges": [1, -1], "transition_levels": [{"charges": "+1/-1", "above_valence_band_eV": 3.94, "below_conduction_band_eV": 1.9}], "formation_energy_with_fermi_level_at_valence_band_top_eV": {"+1": -1.57, "-1": 6.31}, "formation_energy_with_fermi_level_in_mid_gap_eV": 1.35, "growth_for_these_energies": {"favours_the_defect": "most", "chemical_potentials_from_elements_at_0_K_eV": {"H": -0.71}, "in_equilibrium_with": ["H₂ gas at 1000 K and 1 bar"]}}, "structure": {"cell": {"a": 5.796, "b": 8.097, "c": 5.678}, "sites": [["La", "4c", 0.0438, 0.25, 0.4891], ["Sc", "4a", 0, 0, 0], ["O", "4c", 0.4679, 0.25, 0.598], ["O", "8d", 0.2042, 0.5522, 0.7043]], "relaxed_in": "r²SCAN", "starting_structure": "a measured one from the Crystallography Open Database"}, "ground_state": {"method": "r²SCAN", "program": "our DFT code", "energy_above_hull_meV_per_atom": 0, "magnetic_order": "none"}, "notes_on_the_results": {"notes": ["Aligned by the mean electrostatic potential, HSE06's valence-band top lies 0.70 eV below r²SCAN's, and its conduction-band bottom 0.62 eV above r²SCAN's, whose gap is 4.53 eV with the supercell's settings. Unless it is said below, a deep level stays put while those edges move, so its depth changes by that edge's shift.", "The level (+1/−1) takes more than one electron at once (negative U), and there the charge 0 lies 1.24 eV higher.", "At a charge of +1, it has 1 O at 0.97 Å. At a charge of −1, it has 2 Sc at 2.08 to 2.26 Å, 3 O at 2.15 to 2.29 Å and 2 La at 2.29 to 2.32 Å.", "Much of the conduction-band bottom lies on La, whose 4f levels r²SCAN misplaces, so the defect's levels are less sure than usual.", "With the Fermi level at the valence-band top, the formation energy is 3.61 eV at a charge of 0. By these runs that charge is never stable.", "H₂ is taken as no richer than at 1000 K and 1 bar, and all else is at 0 K. Steam and hydrogen's other gaseous compounds are counted only as solids at 0 K, so in a crystal that hydrogen reduces easily the true formation energy is higher. With the Fermi level less than 1.57 eV above the valence-band top its energy is below zero, so it would form until it had pushed the Fermi level back."]}, "run_times": {"this_property": ["Our DFT code, r²SCAN single point (20 atoms, 36 k-points): 10 s on 4 vCPUs (AMD EPYC).", "Our DFT code, HSE06 single point with band energies (20 atoms, 24 k-points, bands at 4 k-points): 71 s on 16 vCPUs (AMD EPYC).", "Our DFT code, r²SCAN single point with band energies (20 atoms, 90 k-points, bands at 4 k-points): 12 s on 4 vCPUs (AMD EPYC).", "Our DFT code, r²SCAN DFPT Γ-point phonons, permittivity and Born charges with their ground state (20 atoms, 36 k-points, further k-points of its own for the field's response): 31 s on 16 vCPUs (AMD EPYC).", "pydefect, finite-size charge corrections, 19 runs: 1 to 5 s each on 4 vCPUs, summing to 51 s.", "Its runs, timed or not, include those on the perfect crystal, and any on an element, but not those behind its hull of competing phases."]}}